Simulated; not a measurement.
{"formula": "AgPbInF6", "space_group": "P4_2nm", "property": "relaxed structure and formation energy", "method": {"name": "r²SCAN", "program": "dft", "known_error": "On oxides and halides in our tests, it missed measured formation enthalpies by 0.07 eV per atom and volumes by 1% on average. Its competing phases and elements may have used any of our builds. Put on one zero, their energies agreed within 0.13 meV per atom in nine of ten, but about one magnetic run in fifty ended in another state."}, "notes": ["A learned potential took the relaxation's first steps, and DFT finished it. No distortion of lower symmetry was looked for, except any that an order of spins or orbitals brings, so the crystal may be unstable against one.", "The values with spin–orbit coupling rest on a further run, with no atom moved. All the others leave it out. In our tests on four compounds of Pb, formation energies lay 0.12 eV per atom below measured enthalpies on average without the coupling, and 0.03 below with it.", "The hull is built from a list of measured and predicted phases of these elements, in the same method. Most of those were relaxed by a learned potential and then loosely by DFT, which in a few left the potential's cell as it was.", "In our tests the cohesive energies of 22 transition metals missed by 0.4 eV per atom on average, and a compound carries its elements' errors in proportion.", "Without spin–orbit coupling, which lowers free atoms of Tl, Pb, Bi and Po, the cohesive energy is too high.", "A label such as F1 counts that element's sites, in the structure's order.", "The formation energy is relative to fcc Ag, fcc Pb, tetragonal In and F₂ molecules.", "Our list of phases has no other structure of this formula, so none was compared.", "r²SCAN puts Cu's and Ag's filled d levels too high, so such a compound's gap is typically 1 to 2 eV too narrow, and can close.", "With spin–orbit coupling a gap in r²SCAN is usually too narrow, so it needn't be nearer the real one than the gap without."], "values": {"formation_energy_eV_per_atom": -2.338, "energy_above_hull_meV_per_atom": 48, "cohesive_energy_eV_per_atom": 3.82, "band_gap_eV": 3.41, "gap_is_direct": false, "least_direct_gap_eV": 3.55, "density_g_per_cm3": 5.82, "volume_Å3_per_atom": 17.26, "magnetic_order": "none", "formation_energy_with_spin_orbit_eV_per_atom": -2.293, "band_gap_with_spin_orbit_eV": 3.18, "least_direct_gap_with_spin_orbit_eV": 3.32, "dimensions_of_bonding": 3, "is_polar": true, "nearest_neighbours_Å": {"In–F": 2.09, "Ag–F": 2.39, "Pb–F": 2.41}, "neighbours": {"Ag": "6 F (2 at 2.39 and 4 at 2.50 Å) [AgF₆ octahedron, angles 67 to 105°]", "Pb": "6 F (2 at 2.41, 2 at 2.42 and 2 at 2.53 Å) [PbF₆ octahedron, angles 67 to 103°]", "In": "6 F at 2.09 Å [InF₆ octahedron, angles 82 to 97°]", "F1": "1 In at 2.09 Å, 1 Ag at 2.39 Å and 1 Pb at 2.53 Å", "F2": "1 In at 2.09 Å, 1 Pb at 2.41 Å and 1 Ag at 2.50 Å", "F3": "1 In at 2.09 Å, 1 Pb at 2.42 Å and 1 Ag at 2.50 Å"}, "shortest_distances_of_other_pairs_Å": {"Ag–Pb": 3.6, "Ag–In": 3.66, "Pb–In": 3.67}, "lowest_mixture_of_other_formulas": [{"formula": "Pb2InF7", "space_group": "P2_1/c", "share_of_atoms": 0.556, "formation_energy_eV_per_atom": -2.689, "structure_is_from": "the Materials Project"}, {"formula": "Ag2InF5", "space_group": "Pnma", "share_of_atoms": 0.444, "formation_energy_eV_per_atom": -2.009, "structure_is_from": "Alexandria"}], "energy_above_that_mixture_meV_per_atom": 48}, "structure": {"cell": {"a": 5.33, "c": 10.932}, "sites": [["Ag", "2a", 0, 0, 0], ["Pb", "2a", 0, 0, 0.3293], ["In", "2a", 0, 0, 0.6649], ["F", "4c", 0.1841, 0.1841, 0.5225], ["F", "4c", 0.1823, 0.1823, 0.8085], ["F", "4c", 0.2227, 0.2227, 0.1697]], "relaxed_in": "r²SCAN", "before_relaxation": {"source": "a calculated one from the Alexandria database", "space_group": "P4_2nm", "cell": {"a": 5.423, "c": 11.059}, "sites": [["Ag", "2a", 0, 0, 0], ["Pb", "2a", 0, 0, 0.3283], ["In", "2a", 0, 0, 0.6645], ["F", "4c", 0.1825, 0.1825, 0.5199], ["F", "4c", 0.1836, 0.1836, 0.8076], ["F", "4c", 0.2237, 0.2237, 0.17]]}}, "notes_on_the_results": {"notes": ["Through its 6 F, Ag shares edges with 1 Pb and 1 In, and corners with 4 Pb and 4 In. Through its 6 F, Pb shares edges with 1 Ag and 1 In, and corners with 4 Ag and 4 In. Through its 6 F, In shares edges with 1 Ag and 1 Pb, and corners with 4 Ag and 4 Pb.", "No moments survive from a start with parallel spins.", "The band gap is indirect, from a point near k = (0.25, 0.25, 0.5) to Γ. The least direct gap lies at Γ. Here k is in the reciprocal axes of the conventional cell."]}, "run_times": {"relaxation_and_ground_state": ["The learned potential PET-MAD, first guess at the structure, which DFT may not use (18 atoms): 11 s on 4 vCPUs (AMD EPYC).", "r²SCAN single point, 2 runs (18 atoms): 5 s (18 k-points) and 13 s (36 k-points, spin-polarised) on 4 vCPUs (AMD EPYC).", "r²SCAN relaxation (18 atoms, 36 k-points, 6 steps): 11 s on 4 vCPUs (AMD EPYC).", "r²SCAN relaxation (18 atoms, 128 k-points, 2 steps): 5 s on 16 vCPUs (AMD EPYC).", "r²SCAN single point with band energies (18 atoms, 36 k-points, bands at 44 k-points): 12 s on 16 vCPUs (Intel Xeon).", "r²SCAN single point with band energies (18 atoms, 36 k-points, bands at 21 k-points): 12 s on 4 vCPUs (AMD EPYC).", "r²SCAN+SOC single point with band energies, 2 runs (18 atoms, 18 k-points): 19 s (bands at 12 k-points) and 25 s (with a search for the band edges over many further k-points) on 16 vCPUs (Intel Xeon).", "Together these used 20 vCPU-minutes."]}}